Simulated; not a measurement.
{"property": "XPS core-level shifts at a defect", "host": "monoclinic HfO₂", "formula": "HfO2", "space_group": "P2_1/c", "defect": "C on a site of O next to an interstitial H", "symbol": "C_O–H_i(+1)", "charge": 1, "series": ["Core-level shifts of C in monoclinic HfO₂", "Core-level shifts of the host's atoms around a guest on a site of O next to an interstitial H in monoclinic HfO₂"], "method": "Every value is calculated by DFT, and not measured, in the plane-wave PAW program VASP 6.6.1. The cell has 144 sites, on a lattice from r²SCAN in our DFT code, with one mean-value k-point, a cutoff of 410 eV and the PAW files C, H, Hf_sv_GW and O. The start is the lowest state of this charge in an earlier search of many sites, shapes and spins, in r²SCAN and HSE06. Its relaxation is in the meta-GGA r²SCAN, as a closed shell. That state's bonds, charges and core levels are used to choose at most three atoms, within 5.5 Å of the defect. On that structure, r²SCAN, the screened hybrid HSE06 and the GGA PBEsol give each one's binding energy as the difference of two total energies (ΔSCF), without and with a whole core hole. Its electron leaves the cell, the valence electrons relax, and the atoms and the other core electrons are held. The hole has no spin, and there is no spin–orbit coupling. Such an energy holds a constant of the PAW file, so only its shift is given, from a reference in the same supercell. Our own code aligns each cell with the perfect one by its far atoms' core levels, and takes out the potential of a charged defect's images, as Kumagai and Oba's point charges (Phys. Rev. B 89, 195205) in the crystal's calculated static permittivity. Bader charges are from critic2, with the smooth valence density summed in the whole density's basins, so they can differ from all-electron ones. The warm-ups start from neutral atoms' density, which in a charged cell draws a harmless warning from VASP's mixer (BRMIX).", "definitions": "A positive shift is to a higher binding energy. It's that between two peaks of one sample, with one Fermi level, in the limit of few defects. A defect that moves the Fermi level also moves all the peaks together, which isn't counted. A charged defect's own potential is counted, with no screening by free carriers or by a nearby defect of the other sign. The initial-state part is from the Kohn–Sham core level in the ground state, and the screening part is the rest, which is negative where the electrons screen the hole better than at the reference. The final state is the one that an SCF with a closed shell reached, and there are no satellites, widths or intensities. Few atoms lie beside a dilute defect, so a shift doesn't show that its peak could be seen. A small v is a vacancy.", "lab_check": "This method missed its lab check, whose mark was a mean miss of 25%. On 36 shifts of a host's atom with one or two known bonds changed, r²SCAN's mean miss was 0.63 eV, or 56% of the measured shifts' mean size (59% in HSE06 and 52% in PBEsol). Of the 34 that were measured at 0.3 eV or more, it gave 33 the right sign and 1 almost no shift, but it gave the smaller shift of Si–H in silicon the wrong sign. All are lines of O, C, Si, Ge or As, so no metal's line was checked, and none was measured at a lone defect in a bulk crystal. They are of the same bond at a surface, at an interface or in a film, where its strain, screening and charge differ. Our shift was too large in 13 of the 14 where our defect was charged (mostly O–H), and too small in 15 of the 22 where it was neutral. On 6 shifts between two forms of a guest, mostly in heavily doped or implanted samples, r²SCAN's mean miss was 2.55 eV (89%), with every sign right. Most of that miss is from two shifts in SiO₂ between forms of opposite charge, which it made about 2.5 times too large.", "known_error": "In our tests in r²SCAN, a cell about twice as large moved 35 shifts at 16 charged defects by a mean 0.02 eV (1.5% of their mean size) and at most 0.08, and 12 shifts at 6 neutral ones by a mean 0.04 eV (6%) and at most 0.15, at a deep defect in silicon. A cutoff of 600 eV with harder PAW files for the light elements moved 20 shifts by a mean 0.01 eV (0.7%). Like atoms' core levels in the perfect cells differ by up to 0.04 eV, and mostly by under 0.01, so a shift of under 0.1 eV means little. Searching 61 defects again, with three times the random moves, found a lower state at 7 of their 183 stable charges (4%).", "notes": ["H has no core level.", "In our tests on a few gas molecules, this PAW file for Hf, with its frozen core, made Hf 4f shifts from the HfO₂ molecule's line about 0.3 eV (19%) larger than all-electron ΔSCF's in PySCF."], "lines": [{"line": "C 1s", "atom": "C2", "which": "the defect's own C", "neighbours_in_r²SCAN": "1 H at 1.09 Å, 1 O at 1.53 Å and 3 Hf at 2.18 to 2.84 Å", "Bader_charge_in_r²SCAN_e": -0.51, "against": "the line of C_i(+4) in the same crystal", "shift_eV": {"r²SCAN": -8.52, "HSE06": -8.63, "PBEsol": -8.08}, "agreement_between_methods": "The three methods agree on the sign. They span 0.55 eV, or 7% of their mean size.", "parts_in_r²SCAN_eV": {"initial_state": -7.64, "screening": -0.88}, "alignment_and_images_included_in_r²SCAN_eV": -0.57, "reference_sites_in_r²SCAN": [{"neighbours": "4 O at 1.39 to 1.43 Å and 4 Hf at 2.61 to 2.81 Å", "Bader_charge_e": 2.1}]}, {"line": "Hf 4f", "atom": "Hf5", "which": "the Hf whose bonds the defect changes most, or one of several such, which is on or near a site of its own, 2.2 Å from the nearest part of the defect", "neighbours_in_r²SCAN": "6 O at 2.07 to 2.21 Å and 1 C at 2.18 Å", "Bader_charge_in_r²SCAN_e": 2.51, "against": "the line of Hf in the perfect crystal", "shift_eV": {"r²SCAN": -0.39, "HSE06": -0.39, "PBEsol": -0.35}, "agreement_between_methods": "The three methods agree on the sign. They span 0.04 eV, or 11% of their mean size.", "parts_in_r²SCAN_eV": {"initial_state": -0.18, "screening": -0.21}, "alignment_and_images_included_in_r²SCAN_eV": 0.2, "reference_sites_in_r²SCAN": [{"neighbours": "7 O at 2.04 to 2.25 Å", "Bader_charge_e": 2.65}]}, {"line": "O 1s", "atom": "O3", "which": "the O whose bonds the defect changes most, or one of several such, which is on or near a site of its own, 1.5 Å from the nearest part of the defect", "neighbours_in_r²SCAN": "1 C at 1.53 Å and 3 Hf at 2.15 to 2.21 Å", "Bader_charge_in_r²SCAN_e": -1.18, "against": "the line of O on the same kind of site in the perfect crystal", "shift_eV": {"r²SCAN": 1.85, "HSE06": 1.87, "PBEsol": 1.84}, "shift_from_the_mean_line_of_all_its_sites_eV": {"r²SCAN": 1.6, "HSE06": 1.61, "PBEsol": 1.61}, "agreement_between_methods": "The three methods agree on the sign. They span 0.03 eV, or 2% of their mean size.", "parts_in_r²SCAN_eV": {"initial_state": 1.84, "screening": 0.01}, "alignment_and_images_included_in_r²SCAN_eV": 0.2, "reference_sites_in_r²SCAN": [{"share": 0.5, "neighbours": "4 Hf at 2.14 to 2.25 Å", "Bader_charge_e": -1.35, "shift_from_the_mean_eV": 0.24}, {"is_this_atom's": true, "share": 0.5, "neighbours": "3 Hf at 2.04 to 2.14 Å", "Bader_charge_e": -1.29, "shift_from_the_mean_eV": -0.24}]}], "structure_in_r²SCAN": {"shape": "One H lies between the sites, with 1 C at 1.09 Å, 4 O at 2.08 to 2.38 Å and 1 Hf at 2.38 Å. One C lies between the sites, with 1 H at 1.09 Å, 1 O at 1.53 Å and 3 Hf at 2.18 to 2.84 Å. Those two atoms are 1.09 Å apart. The site of O that holds C is of kind 2 of 2, which has 3 Hf at 2.04 to 2.14 Å in the perfect crystal.", "largest_force_eV_per_Å": 0.02, "triplet_above_the_closed_shell_at_this_structure_and_k_point_eV": 2.85, "nearest_and_most_shifted_atoms": {"columns": "atom, x, y and z (Å from the defect's middle), Bader charge (e), and initial-state shift (eV; C 1s, Hf 4f and O 1s) from its own site in the perfect crystal, or for one of the defect's own atoms from its reference", "rows": ["H1 -0.334 0.424 0.063 -0.07 –", "C2 0.334 -0.424 -0.063 -0.51 -7.64", "O3 0.209 -1.178 1.267 -1.18 +1.84", "O4 -1.852 1.602 0.869 -1.35 +0.23", "Hf5 -0.859 -2.221 -0.362 +2.51 -0.18", "Hf6 2.254 0.532 -0.678 +2.56 -0.14", "O7 1.088 2.190 -0.117 -1.29 -0.05", "O8 -1.351 1.617 -1.731 -1.35 +0.28", "Hf9 -1.199 0.133 2.265 +2.65 +0.45", "O10 -2.330 -0.988 0.684 -1.36 +0.21", "O11 2.899 -0.977 0.654 -1.33 +0.17", "Hf12 -2.947 0.515 -0.751 +2.65 +0.31", "O13 0.524 1.214 2.548 -1.29 +0.18", "Hf14 -0.714 3.144 -0.341 +2.65 +0.17", "O15 0.962 -3.170 -0.077 -1.30 +0.21", "O16 -1.773 -1.056 -1.967 -1.36 +0.48", "Hf17 -0.355 0.131 -3.009 +2.62 +0.39", "Hf18 1.793 -2.532 1.803 +2.65 +0.34", "O19 -1.835 -3.632 0.892 -1.35 +0.36", "O20 3.296 -3.633 0.853 -1.34 +0.33", "O21 -0.963 1.553 -4.360 -1.34 +0.40"]}, "references": {"C_i(+4)": "One C lies between the sites, with 4 O at 1.39 to 1.43 Å and 4 Hf at 2.61 to 2.81 Å. Of the host's other atoms, these have drawn apart: Hf–O from 2.14 to 2.90 Å, O–Hf from 2.16 to 2.97 Å and Hf–O from 2.14 to 2.81 Å."}, "primitive_cell_Å": ["5.1136 0.0000 -0.0068", "0.0000 5.1816 0.0000", "-0.8647 0.0000 5.2237"], "supercell_matrix": [[-1, 2, -1], [1, 2, 1], [2, -1, -1]], "nearest_image_Å": 12.4}, "run_times": ["r²SCAN relaxation in VASP, with core levels and a triplet's single point, 2 runs (145 atoms): 564 to 907 s each on 16 vCPUs (AMD EPYC).", "r²SCAN relaxation of the perfect cell in VASP, with core levels and Bader charges (144 atoms): 341 s on 16 vCPUs (AMD EPYC).", "r²SCAN single point in VASP, and its Bader charges in critic2, 3 runs (144 to 145 atoms): 199 to 274 s each on 16 vCPUs (AMD EPYC, Intel Xeon).", "r²SCAN single points without a core hole and with each, in VASP, from a semilocal warm-up, 4 runs (144 to 145 atoms): 415 to 891 s each on 16 vCPUs (AMD EPYC).", "HSE06 single point without a core hole, in VASP, from a semilocal warm-up, 3 runs (144 to 145 atoms): 1,096 to 2,085 s each on 16 vCPUs (AMD EPYC, Intel Xeon).", "HSE06 single point with a core hole, in VASP, from a semilocal warm-up, 7 runs (144 to 145 atoms): 1,254 to 1,869 s each on 16 vCPUs (AMD EPYC, Intel Xeon).", "PBEsol single points without a core hole and with each, in VASP, from a semilocal warm-up, 4 runs (144 to 145 atoms): 272 to 733 s each on 16 vCPUs (AMD EPYC).", "PBEsol single point without a core hole, in VASP, from a semilocal warm-up (144 atoms): 222 s on 16 vCPUs (AMD EPYC)."]}